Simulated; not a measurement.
{"formula": "NiPt8Au2", "space_group": "C2/m", "property": "relaxed structure and formation energy", "method": {"name": "r²SCAN", "program": "dft", "known_error": "On magnetic metals in our tests, it missed measured formation enthalpies by 0.08 eV per atom and volumes by 2% on average. Its competing phases and elements may have used any of our builds. Put on one zero, their energies agreed within 0.13 meV per atom in nine of ten, but about one magnetic run in fifty ended in another state."}, "notes": ["A learned potential took the relaxation's first steps, and DFT finished it. No distortion of lower symmetry was looked for, except any that an order of spins or orbitals brings, so the crystal may be unstable against one.", "The values with spin–orbit coupling rest on a further run, with no atom moved and the spins started along c. All the others leave it out.", "The hull is built from a list of measured and predicted phases of these elements, in the same method. Most of those were relaxed by a learned potential and then loosely by DFT, which in a few left the potential's cell as it was.", "In our tests the cohesive energies of 22 transition metals missed by 0.4 eV per atom on average, and a compound carries its elements' errors in proportion.", "The states at the Fermi level are averaged over about 0.1 eV.", "A label such as Pt1 counts that element's sites, in the structure's order.", "The formation energy is relative to ferromagnetic fcc Ni, fcc Pt and fcc Au.", "Our list of phases has no other structure of this formula, so none was compared.", "r²SCAN can give a metal moments that are too large, or that the real one lacks, and can choose the wrong order."], "structure": {"cell": {"a": 14.354, "b": 3.905, "c": 6.262, "beta": 105.35}, "sites": [["Ni", "2a", 0, 0, 0], ["Pt", "4i", 0.0858, 0, 0.4332], ["Pt", "4i", 0.1787, 0, 0.9114], ["Pt", "4i", 0.3722, 0, 0.8334], ["Pt", "4i", 0.4543, 0, 0.2752], ["Au", "4i", 0.2743, 0, 0.3644]], "relaxed_in": "r²SCAN", "before_relaxation": {"source": "a calculated one from the Alexandria database", "space_group": "C2/m", "cell": {"a": 14.433, "b": 3.952, "c": 6.301, "beta": 105.08}, "sites": [["Ni", "2a", 0, 0, 0], ["Pt", "4i", 0.0862, 0, 0.4374], ["Pt", "4i", 0.1776, 0, 0.9116], ["Pt", "4i", 0.3712, 0, 0.8315], ["Pt", "4i", 0.4549, 0, 0.2725], ["Au", "4i", 0.274, 0, 0.3634]]}}, "values": {"formation_energy_eV_per_atom": 0.002, "energy_above_hull_meV_per_atom": 40, "cohesive_energy_eV_per_atom": 5.18, "band_gap_eV": 0.0, "states_at_fermi_level_per_eV_per_atom": 0.94, "unenhanced_sommerfeld_coefficient_mJ_per_K2_per_mol_of_atoms": 2.21, "density_g_per_cm3": 19.75, "volume_Å3_per_atom": 15.38, "magnetic_order": "ferromagnetic", "kind_of_order_is_decided_in_this_method": true, "net_moment_μB_per_formula_unit": 2.46, "formation_energy_with_spin_orbit_eV_per_atom": 0.005, "band_gap_with_spin_orbit_eV": 0.0, "states_at_fermi_level_with_spin_orbit_per_eV_per_atom": 1.0, "dimensions_of_bonding": 3, "is_polar": false, "nearest_neighbours_Å": {"Ni–Pt": 2.67, "Pt–Pt": 2.7, "Pt–Au": 2.78}, "neighbours": {"Ni": "12 Pt at 2.67 to 2.79 Å [cuboctahedron]", "Pt1": "1 Ni at 2.67 Å, 8 Pt at 2.71 to 2.94 Å and 3 Au at 2.85 Å [cuboctahedron]", "Pt2": "8 Pt at 2.74 to 2.95 Å, 1 Ni at 2.76 Å and 3 Au (2 at 2.80 and 1 at 2.81 Å) [cuboctahedron]", "Pt3": "2 Ni at 2.69 Å, 7 Pt at 2.70 to 2.95 Å and 3 Au at 2.90 Å [cuboctahedron]", "Pt4": "9 Pt at 2.70 to 2.83 Å, 1 Au at 2.78 Å and 2 Ni at 2.79 Å [cuboctahedron]", "Au": "10 Pt at 2.78 to 2.90 Å and 2 Au at 2.79 Å [cuboctahedron]"}, "shortest_distances_of_other_pairs_Å": {"Ni–Ni": 3.9, "Ni–Au": 3.99}, "lowest_mixture_of_other_formulas": [{"formula": "NiPt5", "space_group": "Cmmm", "share_of_atoms": 0.545, "formation_energy_eV_per_atom": -0.07, "structure_is_from": "Alexandria"}, {"formula": "Pt", "share_of_atoms": 0.273}, {"formula": "Au", "share_of_atoms": 0.182}], "energy_above_that_mixture_meV_per_atom": 40}, "run_times": {"relaxation_and_ground_state": ["The learned potential PET-OMat, first guess at the structure, which DFT may not use (11 atoms): 11 s on 4 vCPUs (Intel Xeon).", "r²SCAN single point, 2 runs (11 atoms): 19 s (200 k-points, light settings) and 58 s (72 k-points, spin-polarised) on 4 vCPUs (Intel Xeon).", "r²SCAN single point, 15 runs (spin-polarised): from 10 s (11 atoms, 200 k-points, light settings) to 2.2 min (44 atoms, 160 k-points) on 16 vCPUs, summing to 11 min.", "r²SCAN relaxation (11 atoms, 225 k-points, spin-polarised, 5 steps): 24 s on 16 vCPUs (AMD EPYC).", "r²SCAN single point with band energies (11 atoms, 640 k-points, bands at 383 k-points, spin-polarised): 51 s on 16 vCPUs (AMD EPYC).", "r²SCAN single point with density of states (11 atoms, 135 k-points, 1,080-point k-mesh for the density of states, spin-polarised): 21 s on 16 vCPUs (AMD EPYC).", "r²SCAN+SOC single point with density of states (11 atoms, 135 k-points, 1,080-point k-mesh for the density of states): 1.8 min on 16 vCPUs (Intel Xeon).", "Together these used 3.8 vCPU-hours."]}}